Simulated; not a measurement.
{"formula": "Ba6Au2HI3", "space_group": "C2/m", "property": "electric field gradients and quadrupole couplings", "method": {"name": "r²SCAN+rVV10", "program": "dft", "known_error": "These runs use's own PAW data, which differ from the ground state's."}, "notes": ["The gradients are for atoms at rest. Vzz is the tensor's principal value of largest size. A coupling is the size of eQVzz/h, for the isotope's tabulated quadrupole moment Q (Stone, IAEA, INDC(NDS)-0833, 2021). A site's number counts its element's sites in the structure's order.", "Spin–orbit coupling is left out, which can move the gradients at and beside Au and I. In our tests it moved some heavy elements' by next to nothing, and Bi's in Bi₂Se₃ by over half.", "At Ba1, Ba2, H, I1 and I2, a coarser mesh of k-points may change the gradient by up to a quarter, or by 0.04 × 10²¹ V/m² where it is small.", "Our tests had no ²H."], "caution": "Some of these results are doubtful; see the notes after them.", "values": {"sites": {"Ba1": {"Vzz_1e21_V_per_m2": 6.7, "asymmetry": 0.9, "isotope": "137Ba", "quadrupole_coupling_size_MHz": 38.2, "highest_NQR_line_MHz": 21.5}, "Ba2": {"Vzz_1e21_V_per_m2": 6.56, "asymmetry": 0.94, "isotope": "137Ba", "quadrupole_coupling_size_MHz": 37.4, "highest_NQR_line_MHz": 21.3}, "Au": {"Vzz_1e21_V_per_m2": -2.62, "asymmetry": 0.15, "Vzz_axis": "at 54° to its shortest bond (to Ba)", "isotope": "197Au", "quadrupole_coupling_size_MHz": 34.7, "highest_NQR_line_MHz": 17.4}, "H": {"Vzz_1e21_V_per_m2": -0.02}, "I1": {"Vzz_1e21_V_per_m2": 5.32, "asymmetry": 0.75, "isotope": "127I", "quadrupole_coupling_size_MHz": 88.6, "highest_NQR_line_MHz": 24.4}, "I2": {"Vzz_1e21_V_per_m2": 4.85, "asymmetry": 0.48, "isotope": "127I", "quadrupole_coupling_size_MHz": 80.8, "highest_NQR_line_MHz": 23.2}}}, "structure": {"cell": {"a": 7.866, "b": 13.619, "c": 9.068, "beta": 106.78}, "sites": [["Ba", "4i", 0.2555, 0, 0.7935], ["Ba", "8j", 0.23, 0.1618, 0.2044], ["Au", "4g", 0, 0.3337, 0], ["H", "2a", 0, 0, 0], ["I", "2d", 0, 0.5, 0.5], ["I", "4h", 0, 0.1693, 0.5]], "relaxed_in": "r²SCAN+rVV10", "starting_structure": "a calculated one from the Alexandria database"}, "ground_state": {"method": "r²SCAN+rVV10", "program": "dft", "energy_above_hull_meV_per_atom": 44, "magnetic_order": "none"}, "notes_on_the_results": {"notes": ["At Au, a coarser mesh of k-points changes the gradient by 9%.", "By Löwdin's projections in the DFT code, Au's d orbitals hold 9.64 electrons, and dxy + dx²−y² − (dxz + dyz)/2 − dz² is −0.01, with z along the axis of Vzz. These counts move charge from anions to cations, so they compare only between sites with like neighbours, and to about 0.03 electron. A positive imbalance makes Vzz more positive, but uneven p orbitals, which aren't counted, often outweigh it.", "The gradient at Au is less sure than the known error says. Those of linear gold(I) were 11 to 38% too small, and those of square-planar gold(III) up to 1.9 mm/s off, most of all where the measured one is near zero.", "At H the asymmetry comes out as 0.26, and 2H's coupling and highest NQR line as 0.0012 and 0.001 MHz. Only Vzz is given as a value, and it shows only that the gradient is near zero, since in a metal so small a one may be mostly the k-mesh's noise.", "Where the asymmetry is near 1, Vzz's sign and axis say little.", "The remaining notes are on the crystal's structure and ground state.", "The ground state's bands, in r²SCAN+rVV10, touch or overlap only slightly, and that functional can close a real gap."]}, "run_times": {"this_property": ["r²SCAN+rVV10 single point with electric field gradients (12 atoms, 448 k-points): 37 s on 16 vCPUs (Intel Xeon).", "r²SCAN+rVV10 single point with electric field gradients on a coarser k-mesh as a check (12 atoms, 192 k-points): 70 s on 4 vCPUs (Intel Xeon).", "r²SCAN+rVV10 single point (12 atoms, 192 k-points): 33 s on 16 vCPUs (Intel Xeon).", "Together these used 23 vCPU-minutes."]}}